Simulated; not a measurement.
{"series": "dissociative adsorption, as the reaction changes (crystal: GaN; face: (000-1)-2×2 with metal adatoms; cover of the other sites: none; at an adatom and the nearest rest atom (bare Ga and bare N))", "what_changes": "the reaction", "about": "These values are gathered from the members' own records, and the series may have further members that aren't given here. A pair of members is compared in the methods that have both. The methods disagree on it if two put it in opposite orders, each by more than any stated margin, and it's otherwise too close to tell if one is within that margin. Signs are counted likewise. A percentage is null where the mean size is within the margin. Agreement between methods doesn't show that they're right.", "quantities": [{"quantity": "the barrier from the lowest earlier minimum on the surface to the saddle, in eV", "methods_and_checks": ["Plane-wave PAW DFT on slabs in the DFT code, with no zero-point terms. A learned potential proposed the structures, r²SCAN+rVV10 converged them, and any other method is a single point on those. This sort of step missed our check against measurements. Against 3 measured activation energies of hydrides' and HCl's sticking on Si(001) and Ge(001), with zero-point terms added and the lowest of our mechanisms for each, r²SCAN+rVV10 was off by 0.33 eV on average (98% of their mean size), and too low in each. On the same structures the error was 0.26 eV (77%) in HSE06-D3(BJ), 0.21 eV (62%) in rev-vdW-DF2, 0.19 eV (57%) in RPBE. An apparent activation energy of sticking is only a rough measure of the saddle's energy from the gas. RPBE has no dispersion term, so can put a state that dispersion binds, as it does a large adsorbed molecule, far too high. The methods' agreement is therefore also counted without it."], "members": [{"member": "Al(CH₃)₃(g) → Al(CH₃)₂* + CH₃*", "note": "Its own record lists a doubt.", "r²SCAN+rVV10": 0.01, "HSE06-D3(BJ)": 0.01, "rev-vdW-DF2": 0.02, "RPBE": 0.03, "ωB97M-V": 0.01}, {"member": "AlCl₃(g) → AlCl₂* + Cl*", "r²SCAN+rVV10": 0.64, "HSE06-D3(BJ)": 0.6, "rev-vdW-DF2": 0.6, "RPBE": 0.43, "ωB97M-V": 0.57}, {"member": "AsH₃(g) → AsH₂* + H*", "note": "A path with no barrier was found."}, {"member": "B(C₂H₅)₃(g) → B(C₂H₅)₂* + C₂H₅*", "r²SCAN+rVV10": 0.39, "HSE06-D3(BJ)": 0.29, "rev-vdW-DF2": 0.44, "RPBE": 0.35}, {"member": "CBr₄(g) → CBr₃* + Br*", "note": "No path was found."}, {"member": "CH₄(g) → CH₃* + H*", "r²SCAN+rVV10": 0.99, "HSE06-D3(BJ)": 0.98, "rev-vdW-DF2": 0.96, "RPBE": 1.15}, {"member": "C₃H₈(g) → CH(CH₃)₂* + H*", "r²SCAN+rVV10": 1.11, "HSE06-D3(BJ)": 1.09, "rev-vdW-DF2": 1.06, "RPBE": 1.29}, {"member": "Ga(CH₃)₃(g) → Ga(CH₃)₂* + CH₃*", "r²SCAN+rVV10": 0.02, "HSE06-D3(BJ)": 0.02, "rev-vdW-DF2": 0.02, "RPBE": 0.03, "ωB97M-V": 0.03}, {"member": "GaCl₃(g) → GaCl₂* + Cl*", "r²SCAN+rVV10": 0.46, "HSE06-D3(BJ)": 0.42, "rev-vdW-DF2": 0.42, "RPBE": 0.23, "ωB97M-V": 0.41}, {"member": "GeH₄(g) → GeH₃* + H*", "note": "A path with no barrier was found."}, {"member": "HCl(g) → Cl* + H*", "note": "A path with no barrier was found."}, {"member": "H₂(g) → H* + H*", "r²SCAN+rVV10": 0.3, "HSE06-D3(BJ)": 0.31, "rev-vdW-DF2": 0.29, "RPBE": 0.39}, {"member": "H₂O(g) → OH* + H*", "note": "A path with no barrier was found."}, {"member": "In(CH₃)₃(g) → In(CH₃)₂* + CH₃*", "note": "A path with no barrier was found."}, {"member": "NH₂N(CH₃)₂(g) → NH₂* + N(CH₃)₂*", "r²SCAN+rVV10": 1.54, "HSE06-D3(BJ)": 1.8, "rev-vdW-DF2": 1.35, "RPBE": 1.37}, {"member": "NH₃(g) → NH₂* + H*", "r²SCAN+rVV10": 0.22, "HSE06-D3(BJ)": 0.23, "rev-vdW-DF2": 0.13, "RPBE": 0.21}, {"member": "N₂H₄(g) → NH₂* + NH₂*", "r²SCAN+rVV10": 1.28, "HSE06-D3(BJ)": 1.57, "rev-vdW-DF2": 1.16, "RPBE": 1.22}, {"member": "N₂H₄(g) → N₂H₃* + H*", "r²SCAN+rVV10": 0.41, "HSE06-D3(BJ)": 0.45, "rev-vdW-DF2": 0.29, "RPBE": 0.36}, {"member": "PH₃(g) → PH₂* + H*", "note": "A path with no barrier was found."}, {"member": "SiH₂Cl₂(g) → SiH₂Cl* + Cl*", "note": "A path with no barrier was found."}, {"member": "SiH₄(g) → SiH₃* + H*", "note": "Its own record lists a doubt. Its reaction energy is for the product in which SiH₃ goes to the N rest atom and H to the Ga adatom, and its other values are for a path on which SiH₃ goes to the Ga adatom and H to the N rest atom.", "r²SCAN+rVV10": 0.19, "HSE06-D3(BJ)": 0.11, "rev-vdW-DF2": 0.16, "RPBE": 0.23}, {"member": "Si₂H₆(g) → SiH₃* + SiH₃*", "note": "No saddle was found, and the barrier is unknown."}, {"member": "Zn(C₂H₅)₂(g) → ZnC₂H₅* + C₂H₅*", "note": "A path with no barrier was found."}], "agreement": {"margin": 0.03, "all methods but RPBE": {"on_each_member's_sign": {"agree": 11, "disagree": 0, "too_close_to_tell": 2}, "on_each_pair's_order": {"agree": 71, "disagree": 1, "too_close_to_tell": 6}}, "all methods": {"on_each_member's_sign": {"agree": 11, "disagree": 0, "too_close_to_tell": 2}, "on_each_pair's_order": {"agree": 67, "disagree": 6, "too_close_to_tell": 5}}, "HSE06-D3(BJ) against r²SCAN+rVV10": {"on_each_member's_sign": {"agree": 11, "disagree": 0, "too_close_to_tell": 2}, "on_each_pair's_order": {"agree": 73, "disagree": 0, "too_close_to_tell": 5}, "mean_difference": 0.0246, "mean_absolute_difference_as_percent_of_the_mean_size": 11.9, "mean_absolute_difference_in_changes_between_members_as_percent_of_their_mean_size": 20.6}, "rev-vdW-DF2 against r²SCAN+rVV10": {"on_each_member's_sign": {"agree": 11, "disagree": 0, "too_close_to_tell": 2}, "on_each_pair's_order": {"agree": 73, "disagree": 0, "too_close_to_tell": 5}, "mean_difference": -0.0508, "mean_absolute_difference_as_percent_of_the_mean_size": 10.3, "mean_absolute_difference_in_changes_between_members_as_percent_of_their_mean_size": 12.9}, "ωB97M-V against r²SCAN+rVV10": {"on_each_member's_sign": {"agree": 2, "disagree": 0, "too_close_to_tell": 2}, "on_each_pair's_order": {"agree": 5, "disagree": 0, "too_close_to_tell": 1}, "mean_difference": -0.0275, "mean_absolute_difference_as_percent_of_the_mean_size": 11.5, "mean_absolute_difference_in_changes_between_members_as_percent_of_their_mean_size": 12.4}, "RPBE against r²SCAN+rVV10": {"on_each_member's_sign": {"agree": 11, "disagree": 0, "too_close_to_tell": 2}, "on_each_pair's_order": {"agree": 67, "disagree": 5, "too_close_to_tell": 6}, "mean_difference": -0.0208, "mean_absolute_difference_as_percent_of_the_mean_size": 16.8, "mean_absolute_difference_in_changes_between_members_as_percent_of_their_mean_size": 26.3}}}, {"quantity": "the largest rise on the whole way from the reactants to the products, any desorption included, in eV", "methods_and_checks": ["Plane-wave PAW DFT on slabs in the DFT code, with no zero-point terms. A learned potential proposed the structures, r²SCAN+rVV10 converged them, and any other method is a single point on those. This sort of step missed our check against measurements. Against 3 measured activation energies of hydrides' and HCl's sticking on Si(001) and Ge(001), with zero-point terms added and the lowest of our mechanisms for each, r²SCAN+rVV10 was off by 0.33 eV on average (98% of their mean size), and too low in each. On the same structures the error was 0.26 eV (77%) in HSE06-D3(BJ), 0.21 eV (62%) in rev-vdW-DF2, 0.19 eV (57%) in RPBE. An apparent activation energy of sticking is only a rough measure of the saddle's energy from the gas. RPBE has no dispersion term, so can put a state that dispersion binds, as it does a large adsorbed molecule, far too high. The methods' agreement is therefore also counted without it."], "members": [{"member": "Al(CH₃)₃(g) → Al(CH₃)₂* + CH₃*", "note": "Its own record lists a doubt.", "r²SCAN+rVV10": 0.01, "HSE06-D3(BJ)": 0.01, "rev-vdW-DF2": 0.02, "RPBE": 0.03, "ωB97M-V": 0.01}, {"member": "AlCl₃(g) → AlCl₂* + Cl*", "r²SCAN+rVV10": 0.64, "HSE06-D3(BJ)": 0.6, "rev-vdW-DF2": 0.6, "RPBE": 0.43, "ωB97M-V": 0.57}, {"member": "AsH₃(g) → AsH₂* + H*", "note": "A path with no barrier was found. The rise from the adsorbed complex is unknown."}, {"member": "B(C₂H₅)₃(g) → B(C₂H₅)₂* + C₂H₅*", "r²SCAN+rVV10": 0.39, "HSE06-D3(BJ)": 0.29, "rev-vdW-DF2": 0.44, "RPBE": 1.03}, {"member": "CBr₄(g) → CBr₃* + Br*", "note": "No path was found."}, {"member": "CH₄(g) → CH₃* + H*", "r²SCAN+rVV10": 0.99, "HSE06-D3(BJ)": 0.98, "rev-vdW-DF2": 0.96, "RPBE": 1.23}, {"member": "C₃H₈(g) → CH(CH₃)₂* + H*", "r²SCAN+rVV10": 1.11, "HSE06-D3(BJ)": 1.09, "rev-vdW-DF2": 1.06, "RPBE": 1.48}, {"member": "Ga(CH₃)₃(g) → Ga(CH₃)₂* + CH₃*", "r²SCAN+rVV10": 0.02, "HSE06-D3(BJ)": 0.02, "rev-vdW-DF2": 0.02, "RPBE": 0.03, "ωB97M-V": 0.03}, {"member": "GaCl₃(g) → GaCl₂* + Cl*", "r²SCAN+rVV10": 0.46, "HSE06-D3(BJ)": 0.42, "rev-vdW-DF2": 0.42, "RPBE": 0.23, "ωB97M-V": 0.41}, {"member": "GeH₄(g) → GeH₃* + H*", "note": "A path with no barrier was found. The rise from the adsorbed complex is unknown."}, {"member": "HCl(g) → Cl* + H*", "note": "No saddle was found.", "r²SCAN+rVV10": 0.0}, {"member": "H₂(g) → H* + H*", "r²SCAN+rVV10": 0.3, "HSE06-D3(BJ)": 0.31, "rev-vdW-DF2": 0.29, "RPBE": 0.39}, {"member": "H₂O(g) → OH* + H*", "note": "No saddle was found.", "r²SCAN+rVV10": 0.0}, {"member": "In(CH₃)₃(g) → In(CH₃)₂* + CH₃*", "note": "No saddle was found.", "r²SCAN+rVV10": 0.0}, {"member": "NH₂N(CH₃)₂(g) → NH₂* + N(CH₃)₂*", "r²SCAN+rVV10": 1.54, "HSE06-D3(BJ)": 1.8, "rev-vdW-DF2": 1.35, "RPBE": 1.37}, {"member": "NH₃(g) → NH₂* + H*", "r²SCAN+rVV10": 0.22, "HSE06-D3(BJ)": 0.23, "rev-vdW-DF2": 0.13, "RPBE": 0.21}, {"member": "N₂H₄(g) → NH₂* + NH₂*", "r²SCAN+rVV10": 1.28, "HSE06-D3(BJ)": 1.57, "rev-vdW-DF2": 1.16, "RPBE": 1.22}, {"member": "N₂H₄(g) → N₂H₃* + H*", "r²SCAN+rVV10": 0.41, "HSE06-D3(BJ)": 0.45, "rev-vdW-DF2": 0.29, "RPBE": 0.36}, {"member": "PH₃(g) → PH₂* + H*", "note": "No saddle was found.", "r²SCAN+rVV10": 0.0}, {"member": "SiH₂Cl₂(g) → SiH₂Cl* + Cl*", "note": "A path with no barrier was found. The rise from the adsorbed complex is unknown."}, {"member": "SiH₄(g) → SiH₃* + H*", "note": "Its own record lists a doubt. Its reaction energy is for the product in which SiH₃ goes to the N rest atom and H to the Ga adatom, and its other values are for a path on which SiH₃ goes to the Ga adatom and H to the N rest atom.", "r²SCAN+rVV10": 0.19, "HSE06-D3(BJ)": 0.11, "rev-vdW-DF2": 0.16, "RPBE": 0.28}, {"member": "Si₂H₆(g) → SiH₃* + SiH₃*", "note": "No saddle was found, and the barrier is unknown."}, {"member": "Zn(C₂H₅)₂(g) → ZnC₂H₅* + C₂H₅*", "note": "No saddle was found.", "r²SCAN+rVV10": 0.0}], "agreement": {"margin": 0.03, "all methods but RPBE": {"on_each_member's_sign": {"agree": 11, "disagree": 0, "too_close_to_tell": 2}, "on_each_pair's_order": {"agree": 71, "disagree": 1, "too_close_to_tell": 6}}, "all methods": {"on_each_member's_sign": {"agree": 11, "disagree": 0, "too_close_to_tell": 2}, "on_each_pair's_order": {"agree": 64, "disagree": 9, "too_close_to_tell": 5}}, "HSE06-D3(BJ) against r²SCAN+rVV10": {"on_each_member's_sign": {"agree": 11, "disagree": 0, "too_close_to_tell": 2}, "on_each_pair's_order": {"agree": 73, "disagree": 0, "too_close_to_tell": 5}, "mean_difference": 0.0246, "mean_absolute_difference_as_percent_of_the_mean_size": 11.9, "mean_absolute_difference_in_changes_between_members_as_percent_of_their_mean_size": 20.6}, "rev-vdW-DF2 against r²SCAN+rVV10": {"on_each_member's_sign": {"agree": 11, "disagree": 0, "too_close_to_tell": 2}, "on_each_pair's_order": {"agree": 73, "disagree": 0, "too_close_to_tell": 5}, "mean_difference": -0.0508, "mean_absolute_difference_as_percent_of_the_mean_size": 10.3, "mean_absolute_difference_in_changes_between_members_as_percent_of_their_mean_size": 12.9}, "ωB97M-V against r²SCAN+rVV10": {"on_each_member's_sign": {"agree": 2, "disagree": 0, "too_close_to_tell": 2}, "on_each_pair's_order": {"agree": 5, "disagree": 0, "too_close_to_tell": 1}, "mean_difference": -0.0275, "mean_absolute_difference_as_percent_of_the_mean_size": 11.5, "mean_absolute_difference_in_changes_between_members_as_percent_of_their_mean_size": 12.4}, "RPBE against r²SCAN+rVV10": {"on_each_member's_sign": {"agree": 11, "disagree": 0, "too_close_to_tell": 2}, "on_each_pair's_order": {"agree": 65, "disagree": 7, "too_close_to_tell": 6}, "mean_difference": 0.0562, "mean_absolute_difference_as_percent_of_the_mean_size": 29.0, "mean_absolute_difference_in_changes_between_members_as_percent_of_their_mean_size": 47.3}}}, {"quantity": "the saddle's energy from the gas, in eV", "methods_and_checks": ["Plane-wave PAW DFT on slabs in the DFT code, with no zero-point terms. A learned potential proposed the structures, r²SCAN+rVV10 converged them, and any other method is a single point on those. This sort of step missed our check against measurements. Against 3 measured activation energies of hydrides' and HCl's sticking on Si(001) and Ge(001), with zero-point terms added and the lowest of our mechanisms for each, r²SCAN+rVV10 was off by 0.33 eV on average (98% of their mean size), and too low in each. On the same structures the error was 0.26 eV (77%) in HSE06-D3(BJ), 0.21 eV (62%) in rev-vdW-DF2, 0.19 eV (57%) in RPBE. An apparent activation energy of sticking is only a rough measure of the saddle's energy from the gas. RPBE has no dispersion term, so can put a state that dispersion binds, as it does a large adsorbed molecule, far too high. The methods' agreement is therefore also counted without it."], "members": [{"member": "Al(CH₃)₃(g) → Al(CH₃)₂* + CH₃*", "note": "Its own record lists a doubt.", "r²SCAN+rVV10": -2.86, "HSE06-D3(BJ)": -3.16, "rev-vdW-DF2": -2.35, "RPBE": -1.18, "ωB97M-V": -3.08}, {"member": "AlCl₃(g) → AlCl₂* + Cl*", "r²SCAN+rVV10": -3.84, "HSE06-D3(BJ)": -4.33, "rev-vdW-DF2": -3.39, "RPBE": -2.54, "ωB97M-V": -4.32}, {"member": "AsH₃(g) → AsH₂* + H*", "note": "A path with no barrier was found."}, {"member": "B(C₂H₅)₃(g) → B(C₂H₅)₂* + C₂H₅*", "r²SCAN+rVV10": -0.73, "HSE06-D3(BJ)": -0.99, "rev-vdW-DF2": -0.49, "RPBE": 1.03}, {"member": "CBr₄(g) → CBr₃* + Br*", "note": "No path was found."}, {"member": "CH₄(g) → CH₃* + H*", "r²SCAN+rVV10": 0.79, "HSE06-D3(BJ)": 0.74, "rev-vdW-DF2": 0.83, "RPBE": 1.23}, {"member": "C₃H₈(g) → CH(CH₃)₂* + H*", "r²SCAN+rVV10": 0.62, "HSE06-D3(BJ)": 0.55, "rev-vdW-DF2": 0.68, "RPBE": 1.48}, {"member": "Ga(CH₃)₃(g) → Ga(CH₃)₂* + CH₃*", "r²SCAN+rVV10": -2.24, "HSE06-D3(BJ)": -2.52, "rev-vdW-DF2": -1.76, "RPBE": -0.55, "ωB97M-V": -2.44}, {"member": "GaCl₃(g) → GaCl₂* + Cl*", "r²SCAN+rVV10": -3.96, "HSE06-D3(BJ)": -4.4, "rev-vdW-DF2": -3.49, "RPBE": -2.63, "ωB97M-V": -4.4}, {"member": "GeH₄(g) → GeH₃* + H*", "note": "A path with no barrier was found."}, {"member": "HCl(g) → Cl* + H*", "note": "A path with no barrier was found."}, {"member": "H₂(g) → H* + H*", "r²SCAN+rVV10": 0.2, "HSE06-D3(BJ)": 0.17, "rev-vdW-DF2": 0.2, "RPBE": 0.4}, {"member": "H₂O(g) → OH* + H*", "note": "A path with no barrier was found."}, {"member": "In(CH₃)₃(g) → In(CH₃)₂* + CH₃*", "note": "A path with no barrier was found."}, {"member": "NH₂N(CH₃)₂(g) → NH₂* + N(CH₃)₂*", "r²SCAN+rVV10": -0.58, "HSE06-D3(BJ)": -0.35, "rev-vdW-DF2": -0.45, "RPBE": 0.31}, {"member": "NH₃(g) → NH₂* + H*", "r²SCAN+rVV10": -1.25, "HSE06-D3(BJ)": -1.27, "rev-vdW-DF2": -1.13, "RPBE": -0.67}, {"member": "N₂H₄(g) → NH₂* + NH₂*", "r²SCAN+rVV10": -0.6, "HSE06-D3(BJ)": -0.33, "rev-vdW-DF2": -0.46, "RPBE": 0.15}, {"member": "N₂H₄(g) → N₂H₃* + H*", "r²SCAN+rVV10": -1.47, "HSE06-D3(BJ)": -1.45, "rev-vdW-DF2": -1.33, "RPBE": -0.71}, {"member": "PH₃(g) → PH₂* + H*", "note": "A path with no barrier was found."}, {"member": "SiH₂Cl₂(g) → SiH₂Cl* + Cl*", "note": "A path with no barrier was found."}, {"member": "SiH₄(g) → SiH₃* + H*", "note": "Its own record lists a doubt. Its reaction energy is for the product in which SiH₃ goes to the N rest atom and H to the Ga adatom, and its other values are for a path on which SiH₃ goes to the Ga adatom and H to the N rest atom.", "r²SCAN+rVV10": -0.25, "HSE06-D3(BJ)": -0.45, "rev-vdW-DF2": -0.15, "RPBE": 0.28}, {"member": "Si₂H₆(g) → SiH₃* + SiH₃*", "note": "No saddle was found, and the barrier is unknown."}, {"member": "Zn(C₂H₅)₂(g) → ZnC₂H₅* + C₂H₅*", "note": "A path with no barrier was found."}], "agreement": {"margin": 0.03, "all methods but RPBE": {"on_each_member's_sign": {"agree": 13, "disagree": 0}, "on_each_pair's_order": {"agree": 74, "disagree": 2, "too_close_to_tell": 2}}, "all methods": {"on_each_member's_sign": {"agree": 9, "disagree": 4}, "on_each_pair's_order": {"agree": 68, "disagree": 9, "too_close_to_tell": 1}}, "HSE06-D3(BJ) against r²SCAN+rVV10": {"on_each_member's_sign": {"agree": 13, "disagree": 0}, "on_each_pair's_order": {"agree": 75, "disagree": 2, "too_close_to_tell": 1}, "mean_difference": -0.125, "mean_absolute_difference_as_percent_of_the_mean_size": 13.7, "mean_absolute_difference_in_changes_between_members_as_percent_of_their_mean_size": 14.8}, "rev-vdW-DF2 against r²SCAN+rVV10": {"on_each_member's_sign": {"agree": 13, "disagree": 0}, "on_each_pair's_order": {"agree": 76, "disagree": 0, "too_close_to_tell": 2}, "mean_difference": 0.222, "mean_absolute_difference_as_percent_of_the_mean_size": 14.9, "mean_absolute_difference_in_changes_between_members_as_percent_of_their_mean_size": 11.5}, "ωB97M-V against r²SCAN+rVV10": {"on_each_member's_sign": {"agree": 4, "disagree": 0}, "on_each_pair's_order": {"agree": 6, "disagree": 0}, "mean_difference": -0.335, "mean_absolute_difference_as_percent_of_the_mean_size": 10.4, "mean_absolute_difference_in_changes_between_members_as_percent_of_their_mean_size": 17.3}, "RPBE against r²SCAN+rVV10": {"on_each_member's_sign": {"agree": 9, "disagree": 4}, "on_each_pair's_order": {"agree": 69, "disagree": 7, "too_close_to_tell": 2}, "mean_difference": 0.982, "mean_absolute_difference_as_percent_of_the_mean_size": 65.9, "mean_absolute_difference_in_changes_between_members_as_percent_of_their_mean_size": 33.2}}}, {"quantity": "the adsorption energy, in eV", "methods_and_checks": ["Plane-wave PAW DFT on slabs in the DFT code, with no zero-point terms. A learned potential proposed the structures, r²SCAN+rVV10 converged them, and any other method is a single point on those. This sort of step missed our check against measurements. Against 3 measured activation energies of hydrides' and HCl's sticking on Si(001) and Ge(001), with zero-point terms added and the lowest of our mechanisms for each, r²SCAN+rVV10 was off by 0.33 eV on average (98% of their mean size), and too low in each. On the same structures the error was 0.26 eV (77%) in HSE06-D3(BJ), 0.21 eV (62%) in rev-vdW-DF2, 0.19 eV (57%) in RPBE. An apparent activation energy of sticking is only a rough measure of the saddle's energy from the gas. RPBE has no dispersion term, so can put a state that dispersion binds, as it does a large adsorbed molecule, far too high. The methods' agreement is therefore also counted without it."], "members": [{"member": "Al(CH₃)₃(g) → Al(CH₃)₂* + CH₃*", "note": "Its own record lists a doubt.", "r²SCAN+rVV10": -2.87, "HSE06-D3(BJ)": -3.17, "rev-vdW-DF2": -2.37, "RPBE": -1.21, "ωB97M-V": -3.09}, {"member": "AlCl₃(g) → AlCl₂* + Cl*", "r²SCAN+rVV10": -4.48, "HSE06-D3(BJ)": -4.94, "rev-vdW-DF2": -3.99, "RPBE": -2.97, "ωB97M-V": -4.9}, {"member": "AsH₃(g) → AsH₂* + H*", "r²SCAN+rVV10": -0.78, "HSE06-D3(BJ)": -0.91, "rev-vdW-DF2": -0.57, "RPBE": -0.29}, {"member": "B(C₂H₅)₃(g) → B(C₂H₅)₂* + C₂H₅*", "r²SCAN+rVV10": -1.12, "HSE06-D3(BJ)": -1.29, "rev-vdW-DF2": -0.93, "RPBE": 0.68}, {"member": "CBr₄(g) → CBr₃* + Br*", "note": "Its own record lists a doubt.", "r²SCAN+rVV10": -0.91, "HSE06-D3(BJ)": -1.06, "rev-vdW-DF2": -0.7, "RPBE": 0.23}, {"member": "CH₄(g) → CH₃* + H*", "r²SCAN+rVV10": -0.19, "HSE06-D3(BJ)": -0.24, "rev-vdW-DF2": -0.13, "RPBE": 0.09}, {"member": "C₃H₈(g) → CH(CH₃)₂* + H*", "r²SCAN+rVV10": -0.49, "HSE06-D3(BJ)": -0.54, "rev-vdW-DF2": -0.37, "RPBE": 0.19}, {"member": "Ga(CH₃)₃(g) → Ga(CH₃)₂* + CH₃*", "r²SCAN+rVV10": -2.26, "HSE06-D3(BJ)": -2.54, "rev-vdW-DF2": -1.77, "RPBE": -0.57, "ωB97M-V": -2.47}, {"member": "GaCl₃(g) → GaCl₂* + Cl*", "r²SCAN+rVV10": -4.42, "HSE06-D3(BJ)": -4.83, "rev-vdW-DF2": -3.91, "RPBE": -2.86, "ωB97M-V": -4.81}, {"member": "GeH₄(g) → GeH₃* + H*", "r²SCAN+rVV10": -0.53, "HSE06-D3(BJ)": -0.67, "rev-vdW-DF2": -0.41, "RPBE": 0.02}, {"member": "H₂(g) → H* + H*", "r²SCAN+rVV10": -0.1, "HSE06-D3(BJ)": -0.14, "rev-vdW-DF2": -0.09, "RPBE": 0.01}, {"member": "In(CH₃)₃(g) → In(CH₃)₂* + CH₃*", "r²SCAN+rVV10": -2.52, "HSE06-D3(BJ)": -2.8, "rev-vdW-DF2": -1.94, "RPBE": -0.73, "ωB97M-V": -2.75}, {"member": "NH₂N(CH₃)₂(g) → NH₂* + N(CH₃)₂*", "r²SCAN+rVV10": -2.12, "HSE06-D3(BJ)": -2.15, "rev-vdW-DF2": -1.8, "RPBE": -1.05}, {"member": "NH₃(g) → NH₂* + H*", "r²SCAN+rVV10": -1.48, "HSE06-D3(BJ)": -1.5, "rev-vdW-DF2": -1.26, "RPBE": -0.89}, {"member": "N₂H₄(g) → NH₂* + NH₂*", "r²SCAN+rVV10": -1.88, "HSE06-D3(BJ)": -1.9, "rev-vdW-DF2": -1.62, "RPBE": -1.07}, {"member": "N₂H₄(g) → N₂H₃* + H*", "r²SCAN+rVV10": -1.88, "HSE06-D3(BJ)": -1.9, "rev-vdW-DF2": -1.62, "RPBE": -1.08}, {"member": "SiH₂Cl₂(g) → SiH₂Cl* + Cl*", "r²SCAN+rVV10": -0.82, "HSE06-D3(BJ)": -1.06, "rev-vdW-DF2": -0.65, "RPBE": 0.02}, {"member": "SiH₄(g) → SiH₃* + H*", "note": "Its own record lists a doubt. Its reaction energy is for the product in which SiH₃ goes to the N rest atom and H to the Ga adatom, and its other values are for a path on which SiH₃ goes to the Ga adatom and H to the N rest atom.", "r²SCAN+rVV10": -0.45, "HSE06-D3(BJ)": -0.57, "rev-vdW-DF2": -0.31, "RPBE": 0.05}], "agreement": {"margin": 0.03, "all methods but RPBE": {"on_each_member's_sign": {"agree": 18, "disagree": 0}, "on_each_pair's_order": {"agree": 149, "disagree": 0, "too_close_to_tell": 4}}, "all methods": {"on_each_member's_sign": {"agree": 10, "disagree": 5, "too_close_to_tell": 3}, "on_each_pair's_order": {"agree": 116, "disagree": 29, "too_close_to_tell": 8}}, "HSE06-D3(BJ) against r²SCAN+rVV10": {"on_each_member's_sign": {"agree": 18, "disagree": 0}, "on_each_pair's_order": {"agree": 150, "disagree": 0, "too_close_to_tell": 3}, "mean_difference": -0.162, "mean_absolute_difference_as_percent_of_the_mean_size": 9.9, "mean_absolute_difference_in_changes_between_members_as_percent_of_their_mean_size": 10.6}, "rev-vdW-DF2 against r²SCAN+rVV10": {"on_each_member's_sign": {"agree": 18, "disagree": 0}, "on_each_pair's_order": {"agree": 151, "disagree": 0, "too_close_to_tell": 2}, "mean_difference": 0.27, "mean_absolute_difference_as_percent_of_the_mean_size": 16.6, "mean_absolute_difference_in_changes_between_members_as_percent_of_their_mean_size": 13.4}, "ωB97M-V against r²SCAN+rVV10": {"on_each_member's_sign": {"agree": 5, "disagree": 0}, "on_each_pair's_order": {"agree": 10, "disagree": 0}, "mean_difference": -0.294, "mean_absolute_difference_as_percent_of_the_mean_size": 8.9, "mean_absolute_difference_in_changes_between_members_as_percent_of_their_mean_size": 9.3}, "RPBE against r²SCAN+rVV10": {"on_each_member's_sign": {"agree": 10, "disagree": 5, "too_close_to_tell": 3}, "on_each_pair's_order": {"agree": 116, "disagree": 29, "too_close_to_tell": 8}, "mean_difference": 0.993, "mean_absolute_difference_as_percent_of_the_mean_size": 61.0, "mean_absolute_difference_in_changes_between_members_as_percent_of_their_mean_size": 43.7}}}, {"quantity": "the reaction energy, in eV", "methods_and_checks": ["Plane-wave PAW DFT on slabs in the DFT code, with no zero-point terms. A learned potential proposed the structures, r²SCAN+rVV10 converged them, and any other method is a single point on those. This sort of step missed our check against measurements. Against 3 measured activation energies of hydrides' and HCl's sticking on Si(001) and Ge(001), with zero-point terms added and the lowest of our mechanisms for each, r²SCAN+rVV10 was off by 0.33 eV on average (98% of their mean size), and too low in each. On the same structures the error was 0.26 eV (77%) in HSE06-D3(BJ), 0.21 eV (62%) in rev-vdW-DF2, 0.19 eV (57%) in RPBE. An apparent activation energy of sticking is only a rough measure of the saddle's energy from the gas. RPBE has no dispersion term, so can put a state that dispersion binds, as it does a large adsorbed molecule, far too high. The methods' agreement is therefore also counted without it."], "members": [{"member": "Al(CH₃)₃(g) → Al(CH₃)₂* + CH₃*", "note": "Its own record lists a doubt.", "r²SCAN+rVV10": -3.87, "HSE06-D3(BJ)": -4.2, "rev-vdW-DF2": -3.47, "RPBE": -2.51, "ωB97M-V": -4.26}, {"member": "AlCl₃(g) → AlCl₂* + Cl*", "r²SCAN+rVV10": -4.89, "HSE06-D3(BJ)": -5.54, "rev-vdW-DF2": -4.31, "RPBE": -3.59, "ωB97M-V": -5.5}, {"member": "AsH₃(g) → AsH₂* + H*", "r²SCAN+rVV10": -3.42, "HSE06-D3(BJ)": -3.71, "rev-vdW-DF2": -3.17, "RPBE": -2.94}, {"member": "B(C₂H₅)₃(g) → B(C₂H₅)₂* + C₂H₅*", "r²SCAN+rVV10": -3.32, "HSE06-D3(BJ)": -3.66, "rev-vdW-DF2": -2.96, "RPBE": -1.65}, {"member": "CBr₄(g) → CBr₃* + Br*", "note": "Its own record says why its value may be off, so it's left out here."}, {"member": "CH₄(g) → CH₃* + H*", "r²SCAN+rVV10": -2.55, "HSE06-D3(BJ)": -2.76, "rev-vdW-DF2": -2.32, "RPBE": -2.11}, {"member": "C₃H₈(g) → CH(CH₃)₂* + H*", "r²SCAN+rVV10": -2.58, "HSE06-D3(BJ)": -2.81, "rev-vdW-DF2": -2.37, "RPBE": -1.93}, {"member": "Ga(CH₃)₃(g) → Ga(CH₃)₂* + CH₃*", "r²SCAN+rVV10": -3.5, "HSE06-D3(BJ)": -3.8, "rev-vdW-DF2": -3.11, "RPBE": -2.13, "ωB97M-V": -3.85}, {"member": "GaCl₃(g) → GaCl₂* + Cl*", "r²SCAN+rVV10": -4.54, "HSE06-D3(BJ)": -5.08, "rev-vdW-DF2": -3.95, "RPBE": -3.17, "ωB97M-V": -5.05}, {"member": "GeH₄(g) → GeH₃* + H*", "r²SCAN+rVV10": -3.23, "HSE06-D3(BJ)": -3.51, "rev-vdW-DF2": -3.01, "RPBE": -2.79}, {"member": "HCl(g) → Cl* + H*", "r²SCAN+rVV10": -3.92, "HSE06-D3(BJ)": -4.13, "rev-vdW-DF2": -3.6, "RPBE": -3.42}, {"member": "H₂(g) → H* + H*", "r²SCAN+rVV10": -2.86, "HSE06-D3(BJ)": -3.08, "rev-vdW-DF2": -2.61, "RPBE": -2.53}, {"member": "H₂O(g) → OH* + H*", "r²SCAN+rVV10": -3.12, "HSE06-D3(BJ)": -3.24, "rev-vdW-DF2": -2.84, "RPBE": -2.65}, {"member": "In(CH₃)₃(g) → In(CH₃)₂* + CH₃*", "r²SCAN+rVV10": -3.67, "HSE06-D3(BJ)": -3.96, "rev-vdW-DF2": -3.23, "RPBE": -2.23, "ωB97M-V": -3.99}, {"member": "NH₂N(CH₃)₂(g) → NH₂* + N(CH₃)₂*", "r²SCAN+rVV10": -2.61, "HSE06-D3(BJ)": -2.8, "rev-vdW-DF2": -2.35, "RPBE": -1.74}, {"member": "NH₃(g) → NH₂* + H*", "r²SCAN+rVV10": -2.85, "HSE06-D3(BJ)": -3.01, "rev-vdW-DF2": -2.58, "RPBE": -2.36}, {"member": "N₂H₄(g) → NH₂* + NH₂*", "r²SCAN+rVV10": -2.97, "HSE06-D3(BJ)": -3.05, "rev-vdW-DF2": -2.69, "RPBE": -2.17}, {"member": "N₂H₄(g) → N₂H₃* + H*", "r²SCAN+rVV10": -2.87, "HSE06-D3(BJ)": -3.01, "rev-vdW-DF2": -2.6, "RPBE": -2.25}, {"member": "PH₃(g) → PH₂* + H*", "r²SCAN+rVV10": -3.26, "HSE06-D3(BJ)": -3.52, "rev-vdW-DF2": -3.0, "RPBE": -2.79}, {"member": "SiH₂Cl₂(g) → SiH₂Cl* + Cl*", "r²SCAN+rVV10": -3.72, "HSE06-D3(BJ)": -4.17, "rev-vdW-DF2": -3.32, "RPBE": -2.5}, {"member": "SiH₄(g) → SiH₃* + H*", "note": "Its own record lists a doubt. In RPBE another of its products lies lower. Its reaction energy is for the product in which SiH₃ goes to the N rest atom and H to the Ga adatom, and its other values are for a path on which SiH₃ goes to the Ga adatom and H to the N rest atom.", "r²SCAN+rVV10": -3.28, "HSE06-D3(BJ)": -3.58, "rev-vdW-DF2": -2.97, "RPBE": -2.32}, {"member": "Si₂H₆(g) → SiH₃* + SiH₃*", "note": "Its own record lists a doubt. Its reaction energy is for the product in which SiH₃ goes to the N rest atom and SiH₃ to the Ga adatom, and its other values are for a path on which SiH₃ goes to the Ga adatom and SiH₃ to the N rest atom.", "r²SCAN+rVV10": -3.6, "HSE06-D3(BJ)": -3.96, "rev-vdW-DF2": -3.3, "RPBE": -2.51}, {"member": "Zn(C₂H₅)₂(g) → ZnC₂H₅* + C₂H₅*", "r²SCAN+rVV10": -3.8, "HSE06-D3(BJ)": -4.09, "rev-vdW-DF2": -3.35, "RPBE": -2.44}], "agreement": {"margin": 0.03, "all methods but RPBE": {"on_each_member's_sign": {"agree": 22, "disagree": 0}, "on_each_pair's_order": {"agree": 211, "disagree": 8, "too_close_to_tell": 12}}, "all methods": {"on_each_member's_sign": {"agree": 22, "disagree": 0}, "on_each_pair's_order": {"agree": 158, "disagree": 60, "too_close_to_tell": 13}}, "HSE06-D3(BJ) against r²SCAN+rVV10": {"on_each_member's_sign": {"agree": 22, "disagree": 0}, "on_each_pair's_order": {"agree": 218, "disagree": 3, "too_close_to_tell": 10}, "mean_difference": -0.284, "mean_absolute_difference_as_percent_of_the_mean_size": 8.4, "mean_absolute_difference_in_changes_between_members_as_percent_of_their_mean_size": 21.2}, "rev-vdW-DF2 against r²SCAN+rVV10": {"on_each_member's_sign": {"agree": 22, "disagree": 0}, "on_each_pair's_order": {"agree": 215, "disagree": 5, "too_close_to_tell": 11}, "mean_difference": 0.333, "mean_absolute_difference_as_percent_of_the_mean_size": 9.8, "mean_absolute_difference_in_changes_between_members_as_percent_of_their_mean_size": 17.2}, "ωB97M-V against r²SCAN+rVV10": {"on_each_member's_sign": {"agree": 5, "disagree": 0}, "on_each_pair's_order": {"agree": 10, "disagree": 0}, "mean_difference": -0.436, "mean_absolute_difference_as_percent_of_the_mean_size": 10.6, "mean_absolute_difference_in_changes_between_members_as_percent_of_their_mean_size": 20.3}, "RPBE against r²SCAN+rVV10": {"on_each_member's_sign": {"agree": 22, "disagree": 0}, "on_each_pair's_order": {"agree": 160, "disagree": 56, "too_close_to_tell": 15}, "mean_difference": 0.895, "mean_absolute_difference_as_percent_of_the_mean_size": 26.5, "mean_absolute_difference_in_changes_between_members_as_percent_of_their_mean_size": 72.2}}}]}